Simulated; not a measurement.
{"material": "amorphous Ni₆₂Ti₃₈", "family": "amorphous metals", "design": {"base": "Ni", "second": "Ti", "second_percent": 38, "third": null, "third_percent": 0, "fourth": null, "fourth_percent": 0}, "nominal_atomic_percent": {"Ni": 62.0, "Ti": 38.0}, "method": "One cell of this glass, which learned potentials quenched from the melt and DFT then relaxed. One cell's values scatter about the glass's. So fast a quench leaves more disorder than a real glass has, and the composition may really crystallise or unmix. VASP then calculated the cells in r²SCAN at one k-point, without spin. A cell counts as relaxed if no force is over 0.15 eV/Å. A learned potential proposes how the ions follow a strain, and directions in which it slides are pinned. That can leave one cell's modulus a fifth too high. The moduli are Voigt's averages, an upper bound. Neighbours are counted within the mean of their solid-angle shells, and their means are over the atoms. The mean bond length averages each kind of bond's median. The formation energy is from the elements' crystals and molecules, whose runs had their own cutoff and k-meshes, with no correction.", "check_against_measurements": {"summary": "Against measurements on amorphous metals, this method's mean error, and its root-mean-square error in a change, were: density 3% high and 9% (31 cases); Young's modulus 9% low and 17% (58 cases, and 2 with no value). Over amorphous materials of all sorts, they were 1% high and 2% for 50 bond lengths, and 1% high and 13% for 53 coordination numbers. No formation energy or thermal conductivity was compared. Magnetisations were compared almost only for alloys rich in Fe, Co and Ni. The spins start parallel, so a dilute alloy can keep a moment here and really be no ferromagnet, as Co₄₅Y₅₅ did, with 0.12 T.", "properties": {"density": {"bar": "missed, with an error in a change of 9%, against a bar of 5.5% and 80% for predicting no change", "least_change_taken_as_resolved": "10%"}, "Young's modulus": {"bar": "missed, with an error in a change of 17% (20% among films), against a bar of 11% and 81% for predicting no change", "least_change_taken_as_resolved": "22%"}}}, "caution": "Some of these results are doubtful; see the notes after them.", "atoms_in_the_cell": {"Ni": 62, "Ti": 38}, "density_g_per_cm3": 7.136, "youngs_modulus_gpa": 115.592, "mean_coordination": 12.26, "mean_bond_length_angstrom": 2.627, "formation_energy_ev_per_atom": -0.306, "bulk_modulus_gpa": 177.871, "shear_modulus_gpa": 41.529, "failures": [], "structure_from_the_learned_potential": {"cubic_cell_side_angstrom": 10.848, "positions_angstrom": {"Ni": [[5.253, 9.686, 10.337], [8.95, 4.428, 8.727], [9.07, 10.822, 2.53], [7.591, 7.59, 5.17], [4.181, 0.057, 5.763], [7.707, 1.254, 4.613], [5.604, 3.923, 2.835], [5.039, 5.044, 9.564], [3.297, 1.013, 3.729], [1.632, 0.237, 5.236], [1.954, 1.352, 8.861], [6.138, 7.262, 10.265], [10.724, 10.093, 6.476], [6.148, 1.383, 6.907], [2.145, 4.592, 6.841], [3.463, 8.124, 0.285], [1.668, 9.002, 1.643], [7.771, 4.226, 1.735], [1.453, 8.51, 5.683], [6.941, 8.963, 8.866], [0.199, 9.501, 3.721], [10.664, 7.987, 7.916], [7.326, 9.093, 3.082], [5.573, 8.234, 1.648], [8.321, 6.985, 8.845], [7.942, 2.631, 10.799], [9.229, 7.741, 3.238], [7.631, 3.755, 4.179], [8.714, 9.801, 4.847], [6.451, 2.929, 8.953], [8.738, 0.669, 6.78], [3.054, 10.193, 9.699], [7.972, 7.463, 0.999], [4.775, 5.987, 3.458], [10.45, 4.275, 6.776], [3.335, 7.659, 2.631], [6.731, 5.133, 7.849], [4.06, 8.425, 6.298], [9.147, 9.11, 9.865], [9.989, 7.934, 5.439], [4.916, 3.525, 7.101], [2.591, 5.434, 2.923], [0.438, 3.345, 8.873], [9.282, 2.057, 8.788], [6.033, 1.055, 10.846], [0.827, 4.201, 2.005], [3.336, 1.664, 0.152], [9.934, 4.065, 0.086], [1.2, 2.237, 3.99], [2.973, 4.255, 0.401], [10.044, 6.876, 10.48], [1.158, 0.014, 10.835], [9.554, 5.5, 4.387], [3.755, 4.095, 4.806], [9.694, 2.988, 4.972], [2.172, 7.252, 7.602], [4.278, 5.881, 7.319], [0.596, 6.304, 6.059], [2.782, 6.095, 9.64], [5.448, 10.596, 3.54], [5.055, 10.046, 7.872], [4.919, 1.596, 2.111]], "Ti": [[0.815, 7.159, 3.532], [7.269, 9.811, 0.743], [3.048, 6.481, 5.258], [6.249, 7.433, 7.16], [5.365, 8.113, 4.209], [10.152, 8.886, 1.287], [7.182, 6.233, 3.02], [4.619, 6.051, 0.936], [1.504, 6.308, 0.816], [2.965, 3.689, 8.871], [7.24, 1.716, 2.257], [9.778, 2.875, 2.501], [8.837, 6.039, 6.698], [1.066, 2.583, 0.174], [4.496, 1.267, 8.789], [0.439, 5.696, 8.726], [1.075, 0.519, 2.28], [9.506, 0.907, 0.355], [3.14, 3.102, 2.529], [10.146, 0.758, 4.562], [4.15, 7.926, 8.864], [6.012, 5.131, 5.418], [2.88, 9.458, 4.042], [7.42, 0.501, 8.887], [3.95, 10.329, 1.402], [0.299, 1.93, 6.912], [7.511, 5.249, 10.417], [0.971, 4.394, 4.612], [1.28, 8.409, 9.832], [10.547, 10.737, 8.808], [9.725, 5.809, 1.786], [3.029, 2.154, 6.2], [7.898, 3.099, 6.742], [6.505, 10.135, 5.79], [5.36, 3.291, 0.38], [2.377, 10.083, 7.385], [5.486, 2.165, 4.619], [8.659, 9.024, 7.259]]}}, "structure_relaxed_by_dft": {"cubic_cell_side_angstrom": 10.829, "positions_angstrom": {"Ni": [[5.21, 9.678, 10.308], [8.928, 4.412, 8.732], [9.089, 0.034, 2.527], [7.591, 7.557, 5.129], [4.183, 0.04, 5.797], [7.695, 1.24, 4.599], [5.552, 3.924, 2.817], [5.057, 5.104, 9.575], [3.334, 1.046, 3.796], [1.642, 0.243, 5.239], [1.985, 1.35, 8.815], [6.226, 7.265, 10.277], [10.72, 10.076, 6.464], [6.139, 1.351, 6.905], [2.111, 4.536, 6.826], [3.378, 8.099, 0.282], [1.652, 9.008, 1.686], [7.746, 4.166, 1.735], [1.459, 8.472, 5.674], [6.944, 8.95, 8.837], [0.201, 9.489, 3.714], [10.677, 8.018, 7.902], [7.316, 9.103, 3.014], [5.531, 8.236, 1.636], [8.352, 6.986, 8.832], [7.887, 2.66, 10.707], [9.22, 7.735, 3.226], [7.572, 3.768, 4.177], [8.691, 9.784, 4.826], [6.313, 2.935, 8.937], [8.737, 0.703, 6.761], [3.021, 10.181, 9.702], [8.026, 7.484, 1.038], [4.726, 5.957, 3.455], [10.413, 4.278, 6.739], [3.298, 7.635, 2.627], [6.717, 5.157, 7.893], [4.073, 8.371, 6.277], [9.112, 9.076, 9.866], [9.973, 7.925, 5.436], [4.93, 3.518, 7.022], [2.557, 5.405, 2.891], [0.538, 3.384, 8.778], [9.362, 2.06, 8.785], [6.002, 1.052, 10.82], [0.846, 4.086, 1.959], [3.342, 1.625, 0.141], [9.943, 4.01, 0.074], [1.236, 2.269, 4.049], [2.971, 4.22, 0.386], [10.028, 6.848, 10.513], [1.148, 0.042, 0.007], [9.436, 5.518, 4.402], [3.677, 4.026, 4.756], [9.624, 2.98, 4.982], [2.192, 7.235, 7.597], [4.27, 5.871, 7.312], [0.588, 6.318, 6.076], [2.738, 6.059, 9.613], [5.47, 10.6, 3.583], [5.045, 9.986, 7.857], [4.897, 1.565, 2.099]], "Ti": [[0.842, 7.176, 3.507], [7.254, 9.787, 0.688], [3.042, 6.434, 5.251], [6.253, 7.422, 7.115], [5.379, 8.089, 4.182], [10.154, 8.936, 1.289], [7.152, 6.174, 2.993], [4.58, 6.075, 0.929], [1.464, 6.262, 0.793], [3.089, 3.715, 8.851], [7.192, 1.674, 2.232], [9.743, 2.875, 2.532], [8.806, 6.024, 6.714], [1.09, 2.564, 0.081], [4.496, 1.221, 8.796], [0.394, 5.734, 8.69], [1.106, 0.554, 2.283], [9.468, 0.966, 0.341], [3.115, 3.04, 2.485], [10.163, 0.769, 4.568], [4.209, 7.841, 8.911], [5.989, 5.135, 5.415], [2.893, 9.464, 4.042], [7.425, 0.517, 8.865], [3.932, 10.283, 1.427], [0.265, 1.904, 6.924], [7.542, 5.27, 10.448], [0.88, 4.435, 4.568], [1.273, 8.404, 9.835], [10.525, 10.68, 8.827], [9.718, 5.771, 1.819], [3.032, 2.12, 6.273], [7.851, 3.107, 6.774], [6.488, 10.095, 5.772], [5.371, 3.321, 0.409], [2.389, 10.028, 7.392], [5.5, 2.201, 4.62], [8.649, 9.024, 7.23]]}}, "notes_on_the_results": {"known_limit": "This method's moduli of metallic glasses are probably too high for r²SCAN, because DFT's stresses are taken along the ions' moves that a learned potential proposes. "}, "run_times": ["melt and quench on the learned potential PET-MAD-S 1.6 (with VASP's single points, to correct its pressure), 6 runs (100 atoms): 6,159 to 8,574 s each on 4 vCPUs (AMD EPYC, Intel Xeon).", "r²SCAN relaxation in VASP, 6 runs (100 atoms): 1,147 to 1,992 s each on 16 vCPUs (AMD EPYC, Intel Xeon).", "r²SCAN elastic constants in VASP, 6 runs (100 atoms): 1,169 to 2,724 s each on 16 vCPUs (AMD EPYC, Intel Xeon)."]}